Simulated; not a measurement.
{"formula": "Ni8AlGe2", "space_group": "C2/m", "property": "optical response and colour of a metal", "method": {"name": "r²SCAN", "program": "dft", "known_error": "In our tests on 21 metals, its reflectance near 633 nm missed the measured one by 4 percentage points in the median, but by 19 to 28 in copper, TiN and AuAl₂, and in an earlier test by 38 in VN."}, "notes": ["The spectrum is that of independent particles, without local fields or spin–orbit coupling. The free electrons' damping isn't calculated, but taken as 0.1 eV. The transitions between bands are smeared by 0.1 eV, and their lifetimes, which would smooth peaks and dips, are left out.", "A reflectance is a flat surface's at normal incidence, and the colour is that of its mirror reflection in daylight. They and ε are means over polarisations. The film is free-standing and has that mean ε, and the sunlight is AM1.5G. The sphere is far smaller than the wavelength, and a value for a range is a mean over photon energy.", "The lowest plasmon is taken as the first energy at which ε₁ rises through zero with an ε₂ under 2, or under 5 if that zero is sharp. The strongest peak of energy loss can lie far higher. Over 8 eV ε₁ often grazes zero, so the plasmon can be many eV wide, and another zero could have counted. Its energy hasn't been tested against measurement."], "values": {"unscreened_plasma_energy_of_free_electrons_eV": 4.1, "least_unscreened_plasma_energy_over_polarisations_eV": 3.82, "polarisation_of_plasmon_and_onset": "in the direction in which the crystal conducts best", "lowest_plasmon_eV": 18.31, "interband_onset_eV": null, "reflectance_percent": {"450 nm": 48, "550 nm": 54, "633 nm": 60, "650 nm": 61}, "permittivity_at_633_nm": {"ε1": -7.2, "ε2": 16}, "interband_ε2": {"0.5 eV": 80, "0.75 eV": 50, "1 eV": 37, "1.25 eV": 30, "1.5 eV": 24, "2 eV": 15, "3 eV": 9.2, "5 eV": 8.9}, "plasmonic_quality_−ε1/ε2_at_633_nm": 0.45, "colour_CIELAB": {"L*": 79, "a*": 2, "b*": 7, "C*": 8}, "sunlight_absorbed_by_an_opaque_piece_percent": 38, "daylight_through_a_10_nm_film_percent": 31, "width_of_hyperbolic_range_eV": 0.0, "absorption_of_a_small_sphere_in_water_um2_per_um3": {"400 to 700 nm": 22, "700 to 1350 nm": 5.0}, "mean_interband_ε2_from_800_to_2500_nm": 41}, "structure": {"cell": {"a": 12.778, "b": 3.618, "c": 5.692, "beta": 109.43}, "sites": [["Ni", "4i", 0.0914, 0, 0.4628], ["Ni", "4i", 0.1757, 0, 0.9213], ["Ni", "4i", 0.3504, 0, 0.7847], ["Ni", "4i", 0.4631, 0, 0.2684], ["Al", "2a", 0, 0, 0], ["Ge", "4i", 0.289, 0, 0.333]], "relaxed_in": "r²SCAN", "starting_structure": "a calculated one from the Alexandria database"}, "ground_state": {"method": "r²SCAN", "program": "dft", "energy_above_hull_meV_per_atom": 76, "magnetic_order": "none"}, "notes_on_the_results": {"notes": ["The free electrons' plasma energy is 4.10 eV (4.4 at 38° from c, 4.1 at 19° from a and 3.8 along b). The plasmon is given for light polarised in the direction in which the crystal conducts best. That polarisation's ε₁ first rises through zero at 3.50 eV, but with an ε₂ of 8.0 that is too damped to count as a plasmon. The lowest zero that is sharp, or has little loss, is the plasmon at 18.31 eV.", "Up to 8 eV, the mean ε₂ of the transitions between bands has a local peak of 10 at 5.6 eV. For light polarised in the direction in which the crystal conducts best, the ε₂ of the transitions between bands is already over 1 at 0.3 eV, the lowest energy that is looked at, so no onset is given. A clear window, in which it stays under 1 just above the plasmon, is looked for only where the plasmon lies under 5 eV.", "At 633 nm, depending on the polarisation, the reflectance runs from 58 to 64%, a contrast of 6 points.", "The absorption of a small sphere of it in water has no strong, clear peak between 0.5 and 5 eV. The sphere's plasmon needs ε₁ near −3.5 and a small ε₂.", "From 3.08 eV to 3.50 eV, ε₁ is negative for one polarisation and positive for another, and that is the widest of several such stretches. But to count as hyperbolic it has to be larger in size than ε₂ in both, and no such range is 0.05 eV wide. Within that stretch it comes nearest at 3.38 eV, where ε is −0.56 + 8.1i at 50° from a and 0.52 + 7.9i along b.", "The remaining notes are on the crystal's structure and ground state.", "Another structure of this formula, one from Alexandria in space group Immm, lies 28 meV per atom below the crystal."]}, "run_times": {"this_property": ["r²SCAN single point with independent-particle optics (11 atoms, 512 k-points, 256-point k-mesh for the optics, 171 bands, k·p interpolation between the k-points): 83 s on 16 vCPUs (Intel Xeon)."]}}